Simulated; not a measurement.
{"formula": "Ga2SnSb", "space_group": "I-42d", "property": "Mössbauer parameters", "of": {"nucleus": "121Sb"}, "method": {"name": "r²SCAN+rVV10", "program": "dft", "known_error": "In our tests its isomer shifts missed 16 measured ones by 0.5 mm/s on average, and its quadrupole couplings missed 83 measured ones of various elements, three of them Sb's, by 10% in the median."}, "notes": ["The parameters are for atoms at rest. Velocities are for the γ ray of 37.13 keV. The coupling is eQVzz, for the ground level's tabulated quadrupole moment Q of −543 mb (Stone, IAEA, INDC(NDS)-0833, 2021).", "The isomer shift is against InSb, from the density at the nucleus by a straight line that is fitted to the measured shifts of 16 sites. In our tests that line put InSb itself at +0.47 mm/s, and not at zero. How well it ranks similar crystals hasn't been tested.", "Spin–orbit coupling is left out, which can move the gradients at and beside Sn and Sb. In our tests it moved some heavy elements' by next to nothing, and Bi's in Bi₂Se₃ by over half."], "values": {"sites": {"Sb": {"isomer_shift_mm_per_s": 0.11, "quadrupole_coupling_mm_per_s": -0.34, "Vzz_1e21_V_per_m2": 0.78, "asymmetry": 0, "Vzz_axis": "along c"}}}, "structure": {"cell": {"a": 6.171, "c": 12.012}, "sites": [["Ga", "8d", 0.2495, 0.25, 0.125], ["Sn", "4a", 0, 0, 0], ["Sb", "4b", 0, 0, 0.5]], "relaxed_in": "r²SCAN+rVV10", "starting_structure": "a calculated one from the Alexandria database"}, "ground_state": {"method": "r²SCAN+rVV10", "program": "dft", "energy_above_hull_meV_per_atom": 100, "magnetic_order": "none"}, "notes_on_the_results": {"notes": ["By Löwdin's projections, Sb's valence shell holds 1.44 s and 3.26 p electrons, of which the p orbital along the axis of Vzz holds 1.08 electrons, and the two across it 1.09 each on average. These counts move charge from anions to cations, so they compare only between sites with like neighbours, and to about 0.03 electron. In our tests an imbalance of under 0.2 electron followed the gradient poorly. In a few test crystals an s electron was worth about −19 mm/s of shift, and a p electron +1."]}, "run_times": {"this_property": ["r²SCAN+rVV10 single point with electric field gradients, 2 runs (8 atoms): 13 s (864 k-points) and 29 s (2,025 k-points) on 16 vCPUs (AMD EPYC).", "r²SCAN+rVV10 single point (8 atoms, 392 k-points): 39 s on 4 vCPUs (AMD EPYC).", "Together these used 14 vCPU-minutes."]}}